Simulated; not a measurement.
{"formula": "La2GaSi3", "space_group": "Pmm2", "property": "optical response and colour of a metal", "method": {"name": "r²SCAN", "program": "dft", "known_error": "In our tests on 21 metals, its reflectance near 633 nm missed the measured one by 4 percentage points in the median, but by 19 to 28 in copper, TiN and AuAl₂, and in an earlier test by 38 in VN."}, "notes": ["The spectrum is that of independent particles, without local fields or spin–orbit coupling. The free electrons' damping isn't calculated, but taken as 0.1 eV. The transitions between bands are smeared by 0.1 eV, and their lifetimes, which would smooth peaks and dips, are left out.", "A reflectance is a flat surface's at normal incidence, and the colour is that of its mirror reflection in daylight. They and ε are means over polarisations. The film is free-standing and has that mean ε, and the sunlight is AM1.5G. The sphere is far smaller than the wavelength, and a value for a range is a mean over photon energy. The dip is the lowest clear local minimum from 390 to 750 nm, and its place is only rough.", "r²SCAN misplaces the f levels of La, so the transitions from or to them are unreliable.", "The lowest plasmon is taken as the first energy at which ε₁ rises through zero with an ε₂ under 2, or under 5 if that zero is sharp. The strongest peak of energy loss can lie far higher. Over 8 eV ε₁ often grazes zero, so the plasmon can be many eV wide, and another zero could have counted. Its energy hasn't been tested against measurement."], "structure": {"cell": {"a": 4.199, "b": 4.444, "c": 7.109}, "sites": [["La", "1a", 0, 0, 0], ["La", "1c", 0.5, 0, 0.4884], ["Ga", "1b", 0, 0.5, 0.6605], ["Si", "1b", 0, 0.5, 0.3211], ["Si", "1d", 0.5, 0.5, 0.1663], ["Si", "1d", 0.5, 0.5, 0.8332]], "relaxed_in": "r²SCAN", "starting_structure": "a calculated one from the Alexandria database"}, "values": {"unscreened_plasma_energy_of_free_electrons_eV": 4.59, "least_unscreened_plasma_energy_over_polarisations_eV": 3.42, "polarisation_of_plasmon_and_onset": "along a", "lowest_plasmon_eV": 13.67, "interband_onset_eV": null, "reflectance_percent": {"450 nm": 40, "550 nm": 50, "633 nm": 60, "650 nm": 61}, "permittivity_at_633_nm": {"ε1": -7.2, "ε2": 13}, "dip_in_reflectance": {"wavelength_nm": 450, "reflectance_percent": 40}, "interband_ε2": {"0.5 eV": 61, "0.75 eV": 41, "1 eV": 36, "1.25 eV": 35, "1.5 eV": 25, "2 eV": 13, "3 eV": 12, "5 eV": 7.6}, "plasmonic_quality_−ε1/ε2_at_633_nm": 0.54, "colour_CIELAB": {"L*": 77, "a*": 5, "b*": 11, "C*": 12}, "sunlight_absorbed_by_an_opaque_piece_percent": 39, "daylight_through_a_10_nm_film_percent": 36, "width_of_hyperbolic_range_eV": 0.0, "absorption_of_a_small_sphere_in_water_um2_per_um3": {"400 to 700 nm": 20, "700 to 1350 nm": 4.6}, "mean_interband_ε2_from_800_to_2500_nm": 38}, "ground_state": {"method": "r²SCAN", "program": "dft", "energy_above_hull_meV_per_atom": 27, "magnetic_order": "none"}, "notes_on_the_results": {"notes": ["The free electrons' plasma energy is 4.59 eV (5.5 along a, 3.4 along b and 4.6 along c). The plasmon is given for light polarised along a, where the crystal conducts best. That polarisation's ε₁ first rises through zero at 3.22 eV, but with an ε₂ of 14 that is too damped to count as a plasmon. The lowest zero that is sharp, or has little loss, is the plasmon at 13.67 eV.", "Up to 8 eV, the mean ε₂ of the transitions between bands has a local peak of 14 at 3.4 eV. For light polarised along a, the ε₂ of the transitions between bands is already over 1 at 0.3 eV, the lowest energy that is looked at, so no onset is given. A clear window, in which it stays under 1 just above the plasmon, is looked for only where the plasmon lies under 5 eV.", "At 633 nm, by axis, ε is −11 + 14i along a, −3.1 + 13i along b and −8.1 + 14i along c. Depending on the polarisation, it reflects 67% along a, 52% along b and 62% along c, a contrast of 15 points.", "The absorption of a small sphere of it in water has no strong, clear peak between 0.5 and 5 eV, but rises to 68 μm² per μm³ by 5 eV. The sphere's plasmon needs ε₁ near −3.5 and a small ε₂.", "From 3.30 eV to 4.43 eV, ε₁ is negative for one polarisation and positive for another, and that is the widest of several such stretches. But to count as hyperbolic it has to be larger in size than ε₂ in both, and no such range is 0.05 eV wide. Within that stretch it comes nearest at 3.96 eV, where ε is −3.7 + 13i along a, 3.5 + 11i along b and −4.5 + 14i along c."]}, "run_times": {"this_property": ["r²SCAN single point with independent-particle optics (6 atoms, 448 k-points, 224-point k-mesh for the optics, 87 bands, k·p interpolation between the k-points): 61 s on 4 vCPUs (AMD EPYC)."]}}